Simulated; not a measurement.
{"series": "Permittivity and gap: rutile TiO₂ with 4 M for Ti and 8 Ta for Ti in 12 formula units, in the lowest arrangement found, stress-free", "what_changes": "M", "about": "These values are gathered from the members' own records, and the series may have further members that aren't given here. A pair of members is compared in the methods that have both. The methods disagree on it if two put it in opposite orders, each by more than any stated margin, and it's otherwise too close to tell if one is within that margin. Signs are counted likewise. A percentage is null where the mean size is within the margin. Agreement between methods doesn't show that they're right.", "quantities": [{"quantity": "1000 over the mean static permittivity", "methods_and_checks": ["DFT in VASP at 0 K, in small ordered cells, from structures that the learned potential PET-MAD proposed. Each functional has its own relaxations. A ferroelectric cell's permittivity is that of one frozen domain. So a dopant or strain that makes it more polar can lower it here, and yet raise it at room temperature, by bringing the Curie point nearer. No such permittivity has a check against measurements. Of the checks against measurements that bear on such cells, r²SCAN+rVV10 passed 1 and missed 3, as the members' records say. It missed the check of changes with doping and alloying. A doped cell is one arrangement in one shape of cell, either of which can decide the sign of a change. Undoped rutile TiO₂ is much too soft here. Its permittivity in r²SCAN+rVV10 is about 270 along a and 440 along c, against a measured 90 and 167 at room temperature, and 115 and 251 at 4 K (Samara and Peercy). So it probably turns polar too readily with strain or dopants. In PBEsol even the stress-free crystal distorts, by its vibration at (½, ½, ¼), which the real one doesn't."], "members": [{"member": "Mg", "note": "As the cell repeats, its added Ta and Mg atoms form an endless network of sites under 4.7 Å apart.", "r²SCAN+rVV10": 33.9, "PBEsol": 32.2, "LDA": 34.4}, {"member": "Zn", "note": "As the cell repeats, its added Ta and Zn atoms form an endless network of sites under 4.7 Å apart.", "r²SCAN+rVV10": 27.7, "PBEsol": 25.8, "LDA": 28.0}], "agreement": {"margin": 0.5, "all methods": {"on_each_member's_sign": {"agree": 2, "disagree": 0}, "on_each_pair's_order": {"agree": 1, "disagree": 0}}, "PBEsol against r²SCAN+rVV10": {"on_each_member's_sign": {"agree": 2, "disagree": 0}, "on_each_pair's_order": {"agree": 1, "disagree": 0}, "mean_difference": -1.8, "mean_absolute_difference_as_percent_of_the_mean_size": 5.8, "mean_absolute_difference_in_changes_between_members_as_percent_of_their_mean_size": 3.2}, "LDA against r²SCAN+rVV10": {"on_each_member's_sign": {"agree": 2, "disagree": 0}, "on_each_pair's_order": {"agree": 1, "disagree": 0}, "mean_difference": 0.4, "mean_absolute_difference_as_percent_of_the_mean_size": 1.3, "mean_absolute_difference_in_changes_between_members_as_percent_of_their_mean_size": 3.2}}}, {"quantity": "the permittivity between fields of ±1 MV/cm along the most polarisable axis", "methods_and_checks": ["DFT in VASP at 0 K, in small ordered cells, from structures that the learned potential PET-MAD proposed. Each functional has its own relaxations. Of the checks against measurements that bear on such cells, r²SCAN+rVV10 passed none and missed 1, as the members' records say. A doped cell is one arrangement in one shape of cell, either of which can decide the sign of a change."], "members": [{"member": "Mg", "note": "As the cell repeats, its added Ta and Mg atoms form an endless network of sites under 4.7 Å apart.", "r²SCAN+rVV10": 30.7, "PBEsol": 32.0, "LDA": 30.2}, {"member": "Zn", "note": "As the cell repeats, its added Ta and Zn atoms form an endless network of sites under 4.7 Å apart.", "r²SCAN+rVV10": 36.7, "PBEsol": 39.4, "LDA": 36.1}], "agreement": {"margin": 1.1, "all methods": {"on_each_member's_sign": {"agree": 2, "disagree": 0}, "on_each_pair's_order": {"agree": 1, "disagree": 0}}, "PBEsol against r²SCAN+rVV10": {"on_each_member's_sign": {"agree": 2, "disagree": 0}, "on_each_pair's_order": {"agree": 1, "disagree": 0}, "mean_difference": 2.0, "mean_absolute_difference_as_percent_of_the_mean_size": 5.9, "mean_absolute_difference_in_changes_between_members_as_percent_of_their_mean_size": 23.3}, "LDA against r²SCAN+rVV10": {"on_each_member's_sign": {"agree": 2, "disagree": 0}, "on_each_pair's_order": {"agree": 1, "disagree": 0}, "mean_difference": -0.55, "mean_absolute_difference_as_percent_of_the_mean_size": 1.6, "mean_absolute_difference_in_changes_between_members_as_percent_of_their_mean_size": 1.7}}}, {"quantity": "the gap, in eV", "methods_and_checks": ["DFT in VASP at 0 K, in small ordered cells, from structures that the learned potential PET-MAD proposed. Each functional has its own relaxations, but for the hybrids and any G₀W₀, which are on the r²SCAN+rVV10 structures. Of the checks against measurements that bear on such cells, HSE06 passed 1 and missed none, as the members' records say. A doped cell is one arrangement in one shape of cell, either of which can decide the sign of a change."], "members": [{"member": "Mg", "note": "As the cell repeats, its added Ta and Mg atoms form an endless network of sites under 4.7 Å apart.", "r²SCAN+rVV10": 3.4, "PBEsol": 2.92, "LDA": 2.92, "HSE06": 4.43, "dielectric-dependent hybrid": 4.69}, {"member": "Zn", "note": "As the cell repeats, its added Ta and Zn atoms form an endless network of sites under 4.7 Å apart.", "r²SCAN+rVV10": 3.41, "PBEsol": 2.85, "LDA": 2.79, "HSE06": 4.52, "dielectric-dependent hybrid": 4.58}], "agreement": {"margin": 0.02, "all methods": {"on_each_member's_sign": {"agree": 2, "disagree": 0}, "on_each_pair's_order": {"agree": 0, "disagree": 1}}, "PBEsol against r²SCAN+rVV10": {"on_each_member's_sign": {"agree": 2, "disagree": 0}, "on_each_pair's_order": {"agree": 0, "disagree": 0, "too_close_to_tell": 1}, "mean_difference": -0.52, "mean_absolute_difference_as_percent_of_the_mean_size": 15.3, "mean_absolute_difference_in_changes_between_members_as_percent_of_their_mean_size": null}, "LDA against r²SCAN+rVV10": {"on_each_member's_sign": {"agree": 2, "disagree": 0}, "on_each_pair's_order": {"agree": 0, "disagree": 0, "too_close_to_tell": 1}, "mean_difference": -0.55, "mean_absolute_difference_as_percent_of_the_mean_size": 16.2, "mean_absolute_difference_in_changes_between_members_as_percent_of_their_mean_size": null}, "HSE06 against r²SCAN+rVV10": {"on_each_member's_sign": {"agree": 2, "disagree": 0}, "on_each_pair's_order": {"agree": 0, "disagree": 0, "too_close_to_tell": 1}, "mean_difference": 1.07, "mean_absolute_difference_as_percent_of_the_mean_size": 31.4, "mean_absolute_difference_in_changes_between_members_as_percent_of_their_mean_size": null}, "dielectric-dependent hybrid against r²SCAN+rVV10": {"on_each_member's_sign": {"agree": 2, "disagree": 0}, "on_each_pair's_order": {"agree": 0, "disagree": 0, "too_close_to_tell": 1}, "mean_difference": 1.23, "mean_absolute_difference_as_percent_of_the_mean_size": 36.1, "mean_absolute_difference_in_changes_between_members_as_percent_of_their_mean_size": null}}}]}